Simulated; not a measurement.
{"series": "Knocking atoms off bare wurtzite ZnO(10-10), then modified (O replaced by 2 F: 1 in the cell, or 0.7 per nm²), along the normal", "what_changes": "the kicked atoms", "about": "These values are gathered from the members' own records, and the series may have further members that aren't given here. A pair of members is compared in the methods that have both. The methods disagree on it if two put it in opposite orders, each by more than any stated margin, and it's otherwise too close to tell if one is within that margin. Signs are counted likewise. A percentage is null where the mean size is within the margin. Agreement between methods doesn't show that they're right.", "quantities": [{"quantity": "the least kick that takes it off, in eV", "methods_and_checks": ["Molecular dynamics in r²SCAN in VASP, on few k-points, with each threshold found to within 3%. Where surfaces are compared, each has one site, chosen for its few bonds to the host, and beside a foreign atom if any is. It needn't be the easiest site. A group's atoms all get the same velocity, and the threshold for a recoil of just one of them could be quite different. A sample was searched again in other functionals. Three thresholds in r²SCAN were checked against electron-beam damage. A threshold's largest part is the energy to free an atom, which was checked by 24 elements' cohesive energies, without zero-point or spin–orbit terms. In r²SCAN those are a mean of 0.36 eV (6%) off, and the differences between elements 0.51 eV (25%), of which 94% have the right sign. The three thresholds meet the marks that were set beforehand, and those differences miss theirs, of 20%. Neither check has a surface of this sort, so it's unchecked."], "members": [{"member": "Zn from atom 113, with 4 bonds to F and O", "note": "ZnF leaves. Its own record lists doubts.", "r²SCAN": 8.98}, {"member": "ZnF from atom 113, with 4 bonds to F, O and Zn", "r²SCAN": 7.9}]}, {"quantity": "the frozen removal energy, in eV", "methods_and_checks": ["In VASP, on few k-points. The energy to take the kicked atoms far away with every atom frozen, theirs and the slab's, as single points on the r²SCAN structure. The slab and the free atoms are each neutral, and each the lowest that a few starting spins led to. The other methods start from r²SCAN's electronic states, and only rVV10 has long-range dispersion. Nothing relaxes, so it's more than a desorption energy. It can't be measured."], "members": [{"member": "Zn from atom 113, with 4 bonds to F and O", "note": "Its own record lists doubts.", "r²SCAN": 7.66, "r²SCAN+rVV10": 7.87, "PBEsol": 7.13, "RPBE": 5.64, "HSE06": 8.18}, {"member": "ZnF from atom 113, with 4 bonds to F, O and Zn", "r²SCAN": 6.26, "r²SCAN+rVV10": 6.52, "PBEsol": 5.92, "RPBE": 4.49, "HSE06": 6.48}], "agreement": {"margin": 0.1, "all methods": {"on_each_member's_sign": {"agree": 2, "disagree": 0}, "on_each_pair's_order": {"agree": 1, "disagree": 0}}, "r²SCAN+rVV10 against r²SCAN": {"on_each_member's_sign": {"agree": 2, "disagree": 0}, "on_each_pair's_order": {"agree": 1, "disagree": 0}, "mean_difference": 0.235, "mean_absolute_difference_as_percent_of_the_mean_size": 3.4, "mean_absolute_difference_in_changes_between_members_as_percent_of_their_mean_size": 3.6}, "PBEsol against r²SCAN": {"on_each_member's_sign": {"agree": 2, "disagree": 0}, "on_each_pair's_order": {"agree": 1, "disagree": 0}, "mean_difference": -0.435, "mean_absolute_difference_as_percent_of_the_mean_size": 6.3, "mean_absolute_difference_in_changes_between_members_as_percent_of_their_mean_size": 13.6}, "RPBE against r²SCAN": {"on_each_member's_sign": {"agree": 2, "disagree": 0}, "on_each_pair's_order": {"agree": 1, "disagree": 0}, "mean_difference": -1.9, "mean_absolute_difference_as_percent_of_the_mean_size": 27.2, "mean_absolute_difference_in_changes_between_members_as_percent_of_their_mean_size": 17.9}, "HSE06 against r²SCAN": {"on_each_member's_sign": {"agree": 2, "disagree": 0}, "on_each_pair's_order": {"agree": 1, "disagree": 0}, "mean_difference": 0.37, "mean_absolute_difference_as_percent_of_the_mean_size": 5.3, "mean_absolute_difference_in_changes_between_members_as_percent_of_their_mean_size": 21.4}}}]}